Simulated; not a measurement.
{"formula": "Li3Ni2H7", "space_group": "I4/mmm", "property": "plasma frequency and Fermi velocity", "method": {"name": "r²SCAN", "program": "The DFT code and BoltzTraP2 26.3.1", "known_error": "In our tests on 28 metals, its plasma frequencies missed the measured ones by 13% in the median and were mostly too high, most of all in the magnets Fe and FeSn, at 1.7 and 2.6 times the measured."}, "notes": ["BoltzTraP2 interpolated the bands from 523 irreducible k-points. The sums over the Fermi surface are at 300 K, without spin–orbit coupling, averaged over magnetic domains. The plasma frequency is Drude's, unscreened. All electrons are taken to have one mean free path λ, which isn't calculated. Correlations that make electrons heavier are left out.", "These are the figures of the magnetic order that is given, and can change much with that order.", "The remaining notes are on the crystal's structure and ground state.", "r²SCAN can give a metal moments that are too large, or that the real one lacks, and can choose the wrong order."], "caution": "Some of these results are doubtful; see the notes after them.", "structure": {"cell": {"a": 3.245, "c": 16.255}, "sites": [["Li", "2a", 0, 0, 0], ["Li", "4e", 0, 0, 0.182], ["Ni", "4e", 0, 0, 0.4002], ["H", "2b", 0, 0, 0.5], ["H", "4e", 0, 0, 0.3022], ["H", "8g", 0, 0.5, 0.0969]], "relaxed_in": "r²SCAN", "starting_structure": "a calculated one from the Alexandria database"}, "values": {"plasma_frequency_eV": 0.79, "rms_fermi_velocity_1e5_m_per_s": 2.2, "resistivity_times_mean_free_path_1e-16_ohm_m2": 187, "lowest_plasma_frequency_eV": 0.76, "highest_plasma_frequency_eV": 0.81, "resistivity_times_mean_free_path_along_best_axis_1e-16_ohm_m2": 185, "resistivity_times_mean_free_path_along_worst_axis_1e-16_ohm_m2": 191}, "ground_state": {"method": "r²SCAN", "program": "dft", "energy_above_hull_meV_per_atom": 0, "magnetic_order": "antiferromagnetic"}, "notes_on_the_results": {"notes": ["The plasma frequency is 0.81 eV in the ab plane and 0.76 along c, with a root mean square of 0.79. On their own k-mesh, these sums have 0.035 states per eV and atom at the Fermi level.", "The resistivity times λ is 185 × 10⁻¹⁶ Ω m² in the ab plane and 191 along c, with a harmonic mean of 187.", "In this method it has few carriers, whose number rests on a slight overlap of the bands, so these figures are only rough.", "The remaining notes are on the crystal's structure and ground state.", "The ground state's bands, in r²SCAN, touch or overlap only slightly, and that functional can close a real gap."]}, "run_times": {"this_property": ["r²SCAN single point with band energies, 5 runs (24 atoms, 512 k-points, spin-polarised): from 49 s to 2.6 min (both of those: bands at 320 k-points) on 16 vCPUs, summing to 8.1 min.", "BoltzTraP2, band interpolation and Boltzmann transport, 3 runs (24 atoms, 10 bands): from 4 s (84 irreducible k-points) to 6 s (523 irreducible k-points) on 4 vCPUs (AMD EPYC), summing to 14 s.", "Together these used 2.2 vCPU-hours."]}}